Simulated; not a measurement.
{"material": "amorphous HfSiO₄ on SiGe", "family": "amorphous insulators on silicon, germanium and other cubic channels", "design": {"channel": "SiGe", "host": "Si", "guest": "Hf", "share": 0.5, "nitrogen": 0}, "what": "one periodic stack of amorphous HfSiO₄ and SiGe(001), with two interfaces", "formula": "Hf21Ge44O100Si65", "method": "A stack is periodic, with two abrupt interfaces on SiGe(001), and has no native oxide, interlayer, hydrogen or fixed charge. The insulator has just enough extra anions to take the electrons of the faces' cut bonds. The channel is an unstrained, ordered cell of eight atoms, and not a random alloy. The insulator was melted and quenched between the faces by the learned potential PET-MAD, with every mass set to 25 u, under restraints that keep the channel whole, its back bonds free of anions, the anions apart and the film unpolarised. Then r²SCAN relaxed it for up to about eight steps at one k-point, with the channel's inner planes held, and lined up the two sides by the potentials at their atoms. The insulator's edges are medians over 6 cells of the glass alone, which PET-MAD quenched and r²SCAN relaxed. They are from PBE0 with 1/ε∞ of exact exchange, in one snapshot of PET-MAD's zero-point and 300 K vibrations. The channel's edges are HSE06's at r²SCAN's lattice, with the valence edge raised as spin–orbit coupling raises r²SCAN's. The code is our DFT code, but for the channel's lattice and spin–orbit shift and the glass's ε∞, which are VASP's.", "check_against_measurements": {"summary": "This method failed its check, against internal photoemission from one group on 12 channels and photoemission from seven groups on silicon. Between channels, a change in the insulator's conduction edge over the channel's valence edge was 0.68 eV off (root mean square), where 0.5 was allowed and predicting no change gives 0.70. A change of insulator was 0.69 eV off for electrons, against 0.64, and 0.87 for holes, against 0.92. Without silica, both were about twice as far off as predicting no change. Against internal photoemission, the conduction edges of insulators other than silica lay 0.5 eV too low on silicon, on average, and 0.5 eV too high on germanium. Barriers for holes were 0.7 eV too high on average, and Al₂O₃'s and HfO₂'s on silicon 0.9 to 2.3 eV too high. Nine of the alloy channels weren't compared, SiGe among them. The channel's gap, which the barrier for electrons subtracts, is unchecked, as are the density, the permittivity and the bonds.", "properties": {}}, "caveats": ["The potential feels no long-range field, and it sets where the ions near the interface end up, and so the interface's dipole. Melting eight pairs again in r²SCAN moved their mean barriers by up to 0.7 eV, and the standard errors leave that out.", "A stack has a gap if r²SCAN gives it over 0.3 eV at its one k-point. The others are averaged in, and the mean is unsound if they are the majority.", "By our own rule, a cell is partly crystallised if its cations' strongest Bragg peak is over half a perfect crystal's. Glassy ones have 0.15 to 0.4 of it, and some lie between.", "The hybrid's gaps of these glasses can miss those of real films by about 2 eV either way. Silica's is 9.9 eV against a measured 8.9 (Afanas'ev and Stesmans, 2000)."], "this_stack": {"electron_barrier_ev": 3.4, "hole_barrier_ev": 3.28, "r2scan_gap_at_one_k_point_ev": 0.612}, "mean_of_all_stacks": {"electron_barrier_ev": 2.623, "hole_barrier_ev": 4.057, "percent_with_a_gap": 90.0}, "partly_crystallised": false, "strongest_bragg_peak_of_the_cations": 0.19, "mean_atom_of_the_channel_faces": {"bonds_to_insulator_anions": 1.938, "bonds_to_insulator_cations": 0.0, "bonds_along_the_face": 0.0, "share_with_under_four_bonds": 0.062}, "largest_force_left_ev_angstrom": 0.828, "quench_ps": 13.8, "structure_from_learned_potential": {"lattice_angstrom": [[11.106, 0.0, 0.0], [0.0, 11.106, 0.0], [0.0, 0.0, 32.812]], "sites_fractional": [["Si", 0.9986, 0.9741, 0.4296], ["Ge", 0.2597, 0.2823, 0.4212], ["Si", 0.0332, 0.5375, 0.4284], ["Ge", 0.2377, 0.7453, 0.4173], ["Si", 0.5208, 0.9983, 0.4278], ["Ge", 0.7533, 0.2478, 0.4286], ["Si", 0.4806, 0.4773, 0.4209], ["Ge", 0.7884, 0.7662, 0.4303], ["Si", 0.1173, 0.3902, 0.3813], ["Ge", 0.3802, 0.1198, 0.3852], ["Si", 0.115, 0.8762, 0.3781], ["Ge", 0.3872, 0.6279, 0.3804], ["Si", 0.6214, 0.3694, 0.3818], ["Ge", 0.8911, 0.1194, 0.3866], ["Si", 0.6375, 0.8753, 0.385], ["Ge", 0.8886, 0.6263, 0.3831], ["Si", 0.0032, 0.2529, 0.3408], ["Ge", 0.2479, 0.0033, 0.3399], ["Si", 0.0001, 0.7494, 0.3371], ["Ge", 0.2503, 0.506, 0.3386], ["Si", 0.5017, 0.244, 0.3396], ["Ge", 0.7536, 0.0045, 0.3409], ["Si", 0.5114, 0.7555, 0.3403], ["Ge", 0.7495, 0.5019, 0.3414], ["Si", 0.1223, 0.125, 0.2962], ["Ge", 0.3778, 0.375, 0.2962], ["Si", 0.1223, 0.625, 0.2962], ["Ge", 0.3778, 0.875, 0.2962], ["Si", 0.6223, 0.125, 0.2962], ["Ge", 0.8778, 0.375, 0.2962], ["Si", 0.6223, 0.625, 0.2962], ["Ge", 0.8778, 0.875, 0.2962], ["Si", 0.0027, 0.0, 0.2539], ["Ge", 0.2472, 0.25, 0.2539], ["Si", 0.0027, 0.5, 0.2539], ["Ge", 0.2472, 0.75, 0.2539], ["Si", 0.5027, 0.0, 0.2539], ["Ge", 0.7472, 0.25, 0.2539], ["Si", 0.5027, 0.5, 0.2539], ["Ge", 0.7472, 0.75, 0.2539], ["Si", 0.1223, 0.375, 0.2115], ["Ge", 0.3778, 0.125, 0.2115], ["Si", 0.1223, 0.875, 0.2115], ["Ge", 0.3778, 0.625, 0.2115], ["Si", 0.6223, 0.375, 0.2115], ["Ge", 0.8778, 0.125, 0.2115], ["Si", 0.6223, 0.875, 0.2115], ["Ge", 0.8778, 0.625, 0.2115], ["Si", 0.0027, 0.25, 0.1692], ["Ge", 0.2472, 0.0, 0.1692], ["Si", 0.0027, 0.75, 0.1692], ["Ge", 0.2472, 0.5, 0.1692], ["Si", 0.5027, 0.25, 0.1692], ["Ge", 0.7472, 0.0, 0.1692], ["Si", 0.5027, 0.75, 0.1692], ["Ge", 0.7472, 0.5, 0.1692], ["Si", 0.1223, 0.125, 0.1269], ["Ge", 0.3778, 0.375, 0.1269], ["Si", 0.1223, 0.625, 0.1269], ["Ge", 0.3778, 0.875, 0.1269], ["Si", 0.6223, 0.125, 0.1269], ["Ge", 0.8778, 0.375, 0.1269], ["Si", 0.6223, 0.625, 0.1269], ["Ge", 0.8778, 0.875, 0.1269], ["Si", 0.0024, 0.9996, 0.0855], ["Ge", 0.2547, 0.2475, 0.0856], ["Si", 0.0065, 0.493, 0.0863], ["Ge", 0.254, 0.7449, 0.0852], ["Si", 0.5112, 0.9955, 0.0859], ["Ge", 0.7529, 0.2494, 0.0831], ["Si", 0.5036, 0.5035, 0.082], ["Ge", 0.7442, 0.7507, 0.083], ["Si", 0.13, 0.3721, 0.0444], ["Ge", 0.3984, 0.1297, 0.0462], ["Si", 0.1221, 0.8691, 0.0466], ["Ge", 0.3909, 0.6407, 0.0378], ["Si", 0.6204, 0.3699, 0.04], ["Ge", 0.8968, 0.1321, 0.0409], ["Si", 0.6224, 0.8789, 0.0384], ["Ge", 0.8849, 0.6223, 0.0457], ["Si", 0.0603, 0.2182, 0.0002], ["Ge", 0.2589, 0.0002, 0.0133], ["Si", 0.0271, 0.7245, 0.0051], ["Ge", 0.2369, 0.5202, 0.005], ["Si", 0.5314, 0.2207, 0.9969], ["Ge", 0.7514, 0.0209, 0.001], ["Si", 0.4696, 0.8047, 0.9917], ["Ge", 0.7665, 0.4875, 0.0049], ["O", 0.5815, 0.1056, 0.5329], ["Si", 0.2247, 0.1938, 0.5982], ["Si", 0.2714, 0.5078, 0.6703], ["Hf", 0.4381, 0.9087, 0.7775], ["O", 0.5236, 0.774, 0.6403], ["O", 0.4448, 0.7322, 0.7703], ["O", 0.4222, 0.482, 0.8879], ["O", 0.1604, 0.7534, 0.7675], ["Hf", 0.8073, 0.5979, 0.7105], ["Hf", 0.1379, 0.4531, 0.5784], ["O", 0.9628, 0.5033, 0.4695], ["O", 0.5555, 0.5214, 0.4608], ["O", 0.7534, 0.588, 0.7773], ["O", 0.9217, 0.4727, 0.7269], ["O", 0.1249, 0.6293, 0.9886], ["Hf", 0.3987, 0.0803, 0.6795], ["O", 0.6888, 0.9241, 0.6654], ["O", 0.4591, 0.8945, 0.5363], ["O", 0.6406, 0.875, 0.8862], ["O", 0.0798, 0.5218, 0.788], ["O", 0.0969, 0.2118, 0.6232], ["O", 0.6393, 0.1284, 0.9844], ["O", 0.2457, 0.9193, 0.5204], ["O", 0.6929, 0.1698, 0.8377], ["O", 0.5067, 0.9775, 0.7255], ["O", 0.5379, 0.3068, 0.494], ["Si", 0.0439, 0.2743, 0.9087], ["O", 0.0497, 0.9464, 0.7474], ["O", 0.6884, 0.6417, 0.9073], ["Hf", 0.2433, 0.598, 0.7709], ["O", 0.8016, 0.0371, 0.7306], ["O", 0.5318, 0.7666, 0.9495], ["Hf", 0.5703, 0.3213, 0.831], ["O", 0.9914, 0.0128, 0.596], ["Si", 0.8573, 0.1527, 0.7071], ["O", 0.3301, 0.1383, 0.6266], ["Hf", 0.3555, 0.3197, 0.7383], ["O", 0.984, 0.1981, 0.7287], ["O", 0.3162, 0.9252, 0.6765], ["O", 0.8284, 0.9797, 0.955], ["O", 0.896, 0.8386, 0.8937], ["O", 0.0434, 0.1571, 0.807], ["O", 0.1797, 0.3119, 0.8986], ["O", 0.3705, 0.3924, 0.4357], ["O", 0.6672, 0.7241, 0.7235], ["O", 0.2906, 0.1407, 0.7193], ["Hf", 0.8164, 0.7714, 0.5343], ["Si", 0.6395, 0.3295, 0.7253], ["O", 0.4034, 0.6648, 0.5825], ["O", 0.0204, 0.1364, 0.8898], ["O", 0.4126, 0.2501, 0.7973], ["Si", 0.9327, 0.8909, 0.9376], ["O", 0.7306, 0.7775, 0.6013], ["O", 0.443, 0.2397, 0.8736], ["O", 0.9784, 0.4059, 0.5545], ["O", 0.1823, 0.849, 0.6138], ["Hf", 0.3505, 0.3492, 0.9172], ["O", 0.4754, 0.0016, 0.8327], ["Hf", 0.1114, 0.9147, 0.5644], ["O", 0.8196, 0.6076, 0.5654], ["O", 0.2208, 0.5684, 0.544], ["O", 0.2474, 0.0621, 0.8849], ["O", 0.539, 0.5245, 0.8216], ["Si", 0.1129, 0.0179, 0.8905], ["Si", 0.7452, 0.6274, 0.608], ["O", 0.6849, 0.4618, 0.5254], ["Si", 0.4805, 0.643, 0.6231], ["Si", 0.6317, 0.8628, 0.6261], ["Hf", 0.8928, 0.2009, 0.8383], ["Hf", 0.7903, 0.4972, 0.8959], ["Hf", 0.1331, 0.099, 0.7576], ["O", 0.8916, 0.8858, 0.4453], ["O", 0.632, 0.3402, 0.7746], ["O", 0.9836, 0.8175, 0.5404], ["Hf", 0.0126, 0.3619, 0.7614], ["O", 0.1145, 0.7959, 0.6891], ["O", 0.387, 0.1212, 0.488], ["O", 0.518, 0.2552, 0.7101], ["O", 0.6304, 0.904, 0.7879], ["O", 0.8164, 0.4627, 0.9568], ["O", 0.7779, 0.7037, 0.48], ["Hf", 0.2133, 0.1001, 0.4976], ["O", 0.1726, 0.5118, 0.6334], ["O", 0.3747, 0.7071, 0.5034], ["O", 0.0721, 0.0286, 0.4674], ["O", 0.7592, 0.2614, 0.709], ["O", 0.2791, 0.8515, 0.4535], ["O", 0.4566, 0.2706, 0.9596], ["Hf", 0.6796, 0.9063, 0.7247], ["Hf", 0.3488, 0.125, 0.8374], ["Si", 0.4339, 0.5812, 0.8521], ["O", 0.2846, 0.4523, 0.961], ["O", 0.6769, 0.3869, 0.8737], ["O", 0.3103, 0.5985, 0.8281], ["Si", 0.0611, 0.8043, 0.7353], ["O", 0.1882, 0.253, 0.4682], ["O", 0.9193, 0.7865, 0.8148], ["Si", 0.0152, 0.0938, 0.6357], ["O", 0.2535, 0.3209, 0.5772], ["O", 0.586, 0.9699, 0.5971], ["O", 0.8503, 0.0034, 0.8396], ["O", 0.1859, 0.1059, 0.5587], ["Si", 0.3599, 0.6102, 0.5393], ["O", 0.0672, 0.9521, 0.9328], ["O", 0.8961, 0.5686, 0.8558], ["O", 0.4451, 0.494, 0.531], ["O", 0.1645, 0.1186, 0.9903], ["O", 0.9285, 0.3314, 0.8851], ["O", 0.3072, 0.3714, 0.6823], ["O", 0.3594, 0.8995, 0.9842], ["O", 0.5972, 0.1166, 0.4507], ["Si", 0.5239, 0.165, 0.4931], ["O", 0.2833, 0.0171, 0.7886], ["Si", 0.3704, 0.8542, 0.4961], ["O", 0.4818, 0.7072, 0.8721], ["Si", 0.1813, 0.8933, 0.6607], ["O", 0.8933, 0.1291, 0.6597], ["Hf", 0.858, 0.4381, 0.5126], ["O", 0.8856, 0.3385, 0.8021], ["O", 0.8159, 0.603, 0.6499], ["O", 0.3978, 0.5772, 0.6566], ["Si", 0.5797, 0.9651, 0.5472], ["O", 0.0744, 0.9313, 0.8531], ["O", 0.1039, 0.0186, 0.6663], ["O", 0.4085, 0.4896, 0.7544], ["O", 0.218, 0.5678, 0.7114], ["O", 0.4838, 0.9079, 0.4638], ["Hf", 0.5671, 0.5877, 0.7621], ["Hf", 0.9172, 0.6147, 0.7996], ["O", 0.8107, 0.3002, 0.4748], ["Si", 0.9368, 0.8852, 0.8484], ["O", 0.703, 0.905, 0.531], ["Hf", 0.6622, 0.9877, 0.8402], ["O", 0.1858, 0.3005, 0.7616], ["O", 0.9363, 0.7217, 0.7361], ["O", 0.6474, 0.4769, 0.7137], ["O", 0.9454, 0.7797, 0.969], ["Si", 0.5898, 0.7467, 0.903], ["O", 0.1389, 0.6321, 0.4395], ["Si", 0.5569, 0.4479, 0.5043], ["O", 0.6085, 0.5744, 0.6119], ["O", 0.0163, 0.2746, 0.9574]]}, "structure_after_r2scan": {"lattice_angstrom": [[11.106, 0.0, 0.0], [0.0, 11.106, 0.0], [0.0, 0.0, 32.812]], "sites_fractional": [["Si", 0.9976, 0.972, 0.4268], ["Ge", 0.2579, 0.2802, 0.421], ["Si", 0.0271, 0.5287, 0.4222], ["Ge", 0.2304, 0.7355, 0.4164], ["Si", 0.5128, 0.9973, 0.4233], ["Ge", 0.7387, 0.2247, 0.4235], ["Si", 0.4803, 0.4716, 0.419], ["Ge", 0.7837, 0.7708, 0.4241], ["Si", 0.1193, 0.3838, 0.3793], ["Ge", 0.3728, 0.1193, 0.3843], ["Si", 0.1146, 0.8699, 0.3774], ["Ge", 0.3859, 0.6258, 0.3808], ["Si", 0.6194, 0.3636, 0.3802], ["Ge", 0.8897, 0.1154, 0.3839], ["Si", 0.6332, 0.8763, 0.3821], ["Ge", 0.8836, 0.6268, 0.3803], ["Si", 0.0016, 0.251, 0.3393], ["Ge", 0.245, 0.9994, 0.339], ["Si", 0.9986, 0.748, 0.3356], ["Ge", 0.2507, 0.5043, 0.3379], ["Si", 0.4977, 0.2409, 0.3386], ["Ge", 0.753, 0.0021, 0.3388], ["Si", 0.5076, 0.7529, 0.3392], ["Ge", 0.747, 0.4983, 0.3401], ["Si", 0.1223, 0.125, 0.2962], ["Ge", 0.3778, 0.375, 0.2962], ["Si", 0.1223, 0.625, 0.2962], ["Ge", 0.3778, 0.875, 0.2962], ["Si", 0.6223, 0.125, 0.2962], ["Ge", 0.8778, 0.375, 0.2962], ["Si", 0.6223, 0.625, 0.2962], ["Ge", 0.8778, 0.875, 0.2962], ["Si", 0.0027, 0.0, 0.2539], ["Ge", 0.2472, 0.25, 0.2539], ["Si", 0.0027, 0.5, 0.2539], ["Ge", 0.2472, 0.75, 0.2539], ["Si", 0.5027, 0.0, 0.2539], ["Ge", 0.7472, 0.25, 0.2539], ["Si", 0.5027, 0.5, 0.2539], ["Ge", 0.7472, 0.75, 0.2539], ["Si", 0.1223, 0.375, 0.2115], ["Ge", 0.3778, 0.125, 0.2115], ["Si", 0.1223, 0.875, 0.2115], ["Ge", 0.3778, 0.625, 0.2115], ["Si", 0.6223, 0.375, 0.2115], ["Ge", 0.8778, 0.125, 0.2115], ["Si", 0.6223, 0.875, 0.2115], ["Ge", 0.8778, 0.625, 0.2115], ["Si", 0.0027, 0.25, 0.1692], ["Ge", 0.2472, 0.0, 0.1692], ["Si", 0.0027, 0.75, 0.1692], ["Ge", 0.2472, 0.5, 0.1692], ["Si", 0.5027, 0.25, 0.1692], ["Ge", 0.7472, 0.0, 0.1692], ["Si", 0.5027, 0.75, 0.1692], ["Ge", 0.7472, 0.5, 0.1692], ["Si", 0.1223, 0.125, 0.1269], ["Ge", 0.3778, 0.375, 0.1269], ["Si", 0.1223, 0.625, 0.1269], ["Ge", 0.3778, 0.875, 0.1269], ["Si", 0.6223, 0.125, 0.1269], ["Ge", 0.8778, 0.375, 0.1269], ["Si", 0.6223, 0.625, 0.1269], ["Ge", 0.8778, 0.875, 0.1269], ["Si", 0.0003, 0.9995, 0.0852], ["Ge", 0.252, 0.25, 0.0852], ["Si", 0.0052, 0.4924, 0.0859], ["Ge", 0.2515, 0.7462, 0.0848], ["Si", 0.508, 0.9971, 0.0856], ["Ge", 0.7525, 0.2495, 0.0831], ["Si", 0.5013, 0.5047, 0.0819], ["Ge", 0.7421, 0.7514, 0.0829], ["Si", 0.1261, 0.3709, 0.0423], ["Ge", 0.3922, 0.1293, 0.0453], ["Si", 0.1176, 0.8682, 0.0455], ["Ge", 0.3838, 0.6379, 0.0368], ["Si", 0.6155, 0.3675, 0.04], ["Ge", 0.8911, 0.1284, 0.0398], ["Si", 0.6162, 0.8772, 0.0376], ["Ge", 0.8832, 0.6226, 0.0457], ["Si", 0.0531, 0.2146, 0.9992], ["Ge", 0.2536, 0.999, 0.0122], ["Si", 0.0225, 0.7226, 0.0038], ["Ge", 0.2311, 0.5186, 0.0022], ["Si", 0.5244, 0.2205, 0.9964], ["Ge", 0.7409, 0.0201, 0.0005], ["Si", 0.4617, 0.8015, 0.9919], ["Ge", 0.7649, 0.4841, 0.0057], ["O", 0.59, 0.0952, 0.5267], ["Si", 0.2153, 0.1774, 0.5987], ["Si", 0.253, 0.5008, 0.6678], ["Hf", 0.4081, 0.888, 0.7821], ["O", 0.4735, 0.7898, 0.6342], ["O", 0.442, 0.7173, 0.7689], ["O", 0.4025, 0.4602, 0.8817], ["O", 0.1522, 0.7384, 0.7643], ["Hf", 0.7907, 0.5851, 0.7083], ["Hf", 0.141, 0.4379, 0.5737], ["O", 0.9524, 0.4778, 0.4609], ["O", 0.56, 0.5178, 0.4574], ["O", 0.7312, 0.5802, 0.774], ["O", 0.8979, 0.4505, 0.7221], ["O", 0.1201, 0.6294, 0.986], ["Hf", 0.3874, 0.0533, 0.6805], ["O", 0.5899, 0.9617, 0.6696], ["O", 0.4694, 0.8811, 0.5304], ["O", 0.6191, 0.8615, 0.8844], ["O", 0.0488, 0.5071, 0.7858], ["O", 0.0843, 0.1967, 0.6213], ["O", 0.6321, 0.1293, 0.9826], ["O", 0.253, 0.9162, 0.5196], ["O", 0.6692, 0.1623, 0.8345], ["O", 0.4675, 0.965, 0.7332], ["O", 0.5501, 0.305, 0.4921], ["Si", 0.0253, 0.267, 0.9076], ["O", 0.0354, 0.93, 0.7461], ["O", 0.666, 0.6285, 0.9054], ["Hf", 0.2135, 0.5729, 0.7687], ["O", 0.7822, 0.0112, 0.7221], ["O", 0.516, 0.7564, 0.949], ["Hf", 0.5458, 0.3142, 0.8308], ["O", 0.9795, 0.0026, 0.5914], ["Si", 0.8355, 0.1352, 0.7029], ["O", 0.3155, 0.1145, 0.6271], ["Hf", 0.3333, 0.303, 0.735], ["O", 0.9603, 0.1786, 0.7257], ["O", 0.2891, 0.909, 0.6778], ["O", 0.8126, 0.9741, 0.9541], ["O", 0.8779, 0.8307, 0.8936], ["O", 0.0169, 0.1531, 0.8036], ["O", 0.1623, 0.3032, 0.8981], ["O", 0.3702, 0.3889, 0.435], ["O", 0.6581, 0.7237, 0.7162], ["O", 0.2716, 0.1264, 0.7176], ["Hf", 0.8206, 0.7656, 0.5254], ["Si", 0.618, 0.3171, 0.7235], ["O", 0.3775, 0.6529, 0.5797], ["O", 0.0008, 0.1305, 0.8878], ["O", 0.3868, 0.2428, 0.7966], ["Si", 0.9163, 0.8844, 0.9372], ["O", 0.7071, 0.7996, 0.6223], ["O", 0.4268, 0.2242, 0.8733], ["O", 0.9845, 0.3899, 0.548], ["O", 0.1653, 0.8377, 0.6122], ["Hf", 0.3346, 0.3366, 0.9163], ["O", 0.4527, 0.9901, 0.8334], ["Hf", 0.106, 0.9075, 0.562], ["O", 0.784, 0.6498, 0.5686], ["O", 0.2313, 0.533, 0.5345], ["O", 0.2266, 0.0549, 0.884], ["O", 0.5185, 0.5156, 0.8199], ["Si", 0.092, 0.0114, 0.8892], ["Si", 0.721, 0.6548, 0.6131], ["O", 0.7103, 0.4598, 0.5168], ["Si", 0.4517, 0.6501, 0.6218], ["Si", 0.5872, 0.8794, 0.6291], ["Hf", 0.8684, 0.1947, 0.8374], ["Hf", 0.7722, 0.4865, 0.8954], ["Hf", 0.1129, 0.0863, 0.7557], ["O", 0.8873, 0.8869, 0.4424], ["O", 0.6015, 0.3396, 0.7725], ["O", 0.9903, 0.807, 0.5335], ["Hf", 0.9843, 0.3443, 0.7591], ["O", 0.0882, 0.7795, 0.6865], ["O", 0.3889, 0.1248, 0.4856], ["O", 0.4977, 0.2411, 0.7087], ["O", 0.6127, 0.8961, 0.788], ["O", 0.8046, 0.4577, 0.9565], ["O", 0.7664, 0.7028, 0.4722], ["Hf", 0.2153, 0.0935, 0.4964], ["O", 0.1626, 0.5035, 0.6283], ["O", 0.3743, 0.6966, 0.4999], ["O", 0.0745, 0.0253, 0.4644], ["O", 0.7361, 0.2418, 0.7092], ["O", 0.2685, 0.8399, 0.4534], ["O", 0.4468, 0.2679, 0.959], ["Hf", 0.6449, 0.8974, 0.7257], ["Hf", 0.3276, 0.1163, 0.8366], ["Si", 0.4114, 0.5709, 0.8498], ["O", 0.2758, 0.4533, 0.957], ["O", 0.6601, 0.3773, 0.8717], ["O", 0.2895, 0.5912, 0.8249], ["Si", 0.0459, 0.7878, 0.734], ["O", 0.1865, 0.248, 0.4677], ["O", 0.8971, 0.7786, 0.8142], ["Si", 0.9967, 0.0815, 0.6323], ["O", 0.2522, 0.3035, 0.5781], ["O", 0.5719, 0.9757, 0.5931], ["O", 0.8272, 0.9955, 0.8392], ["O", 0.1776, 0.0965, 0.5568], ["Si", 0.3631, 0.596, 0.535], ["O", 0.0494, 0.9472, 0.9317], ["O", 0.8738, 0.5601, 0.8549], ["O", 0.4701, 0.4965, 0.5303], ["O", 0.1593, 0.118, 0.988], ["O", 0.9103, 0.3257, 0.8841], ["O", 0.2925, 0.3649, 0.6793], ["O", 0.3538, 0.8983, 0.9831], ["O", 0.5948, 0.1155, 0.4457], ["Si", 0.5268, 0.1642, 0.4901], ["O", 0.2578, 0.0067, 0.7895], ["Si", 0.3686, 0.8446, 0.4935], ["O", 0.4571, 0.6938, 0.8724], ["Si", 0.1572, 0.8789, 0.6596], ["O", 0.8726, 0.121, 0.6548], ["Hf", 0.8679, 0.3917, 0.5035], ["O", 0.8562, 0.3286, 0.8003], ["O", 0.8014, 0.5963, 0.6486], ["O", 0.3748, 0.5803, 0.656], ["Si", 0.5828, 0.9582, 0.5444], ["O", 0.052, 0.9256, 0.8517], ["O", 0.0771, 0.0023, 0.6641], ["O", 0.3809, 0.476, 0.7526], ["O", 0.1911, 0.5541, 0.7087], ["O", 0.4724, 0.9053, 0.458], ["Hf", 0.5444, 0.5659, 0.7605], ["Hf", 0.8918, 0.6067, 0.7988], ["O", 0.8061, 0.2546, 0.4709], ["Si", 0.9143, 0.8777, 0.848], ["O", 0.7106, 0.8966, 0.5335], ["Hf", 0.6389, 0.9801, 0.84], ["O", 0.1606, 0.2917, 0.7566], ["O", 0.9246, 0.7013, 0.7368], ["O", 0.6286, 0.463, 0.7101], ["O", 0.9343, 0.7746, 0.9688], ["Si", 0.5684, 0.7346, 0.9023], ["O", 0.1297, 0.6224, 0.4372], ["Si", 0.5737, 0.4474, 0.5009], ["O", 0.5863, 0.595, 0.6139], ["O", 0.0002, 0.266, 0.9565]]}, "definitions": "The barrier for holes is the channel's valence edge less the insulator's, and that for electrons is the insulator's conduction edge less the channel's. By our own rule, the glass's valence edge passes over one filled level for every 20 anions, which in oxides usually puts it 0.2 to 0.7 eV under the highest, and with nitrogen can put it further. Its conduction edge passes over up to as many empty levels that are spread over fewer than ten atoms.", "run_times": ["r²SCAN and HSE06 on the channel's crystal in our DFT code (8 atoms): 40 s on 16 vCPUs (AMD EPYC).", "melt, quench and vibrations of the glass with PET-MAD, 6 runs (108 atoms): 848 to 2,033 s each on 4 vCPUs (AMD EPYC, Intel Xeon).", "r²SCAN relaxation of the glass in our DFT code, 6 runs (108 atoms): 125 to 521 s each on 16 vCPUs (AMD EPYC, Intel Xeon).", "levels of the glass in our DFT code, once with HSE06 and twice with dielectric-dependent PBE0, 6 runs (108 atoms): 339 to 556 s each on 16 vCPUs (AMD EPYC).", "melt and quench of the insulator on the channel with PET-MAD, 10 runs (230 atoms): 612 to 1,210 s each on 16 vCPUs (AMD EPYC, Intel Xeon).", "r²SCAN relaxation of the stack in our DFT code, 10 runs (230 atoms): 181 to 719 s each on 16 vCPUs (AMD EPYC, Intel Xeon)."]}